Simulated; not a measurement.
{"series": "On surfaces of ZrF₄, Si(CH₃)₃(NMe₂) hands one NMe₂ to a metal atom, and leaves with one of the surface's halogen atoms", "what_changes": "the face or the site", "about": "These values are gathered from the members' own records, and the series may have further members that aren't given here. A pair of members is compared in the methods that have both. The methods disagree on it if two put it in opposite orders, each by more than any stated margin, and it's otherwise too close to tell if one is within that margin. Signs are counted likewise. A percentage is null where the mean size is within the margin. Agreement between methods doesn't show that they're right.", "quantities": [{"quantity": "the barrier from the lowest earlier minimum on the surface to the saddle, in eV", "methods_and_checks": ["A model of a step in thermal atomic layer etching. Materials and reagents are varied systematically, so this pair needn't be a known or workable etch. A star marks what is bound to the surface. Each gas is the one written molecule, though some would condense or form dimers, as those of Al and Ga do strongly. Plane-wave PAW DFT on slabs in the DFT code, with no zero-point terms. A learned potential proposed the structures, r²SCAN+rVV10 converged them, and any other method is a single point on those. This sort missed our check against the temperatures at which chlorosilanes begin to exchange Cl for F on fluoride powders, which tests only an order. Over 14 cases, the path's highest point over the free reagent in r²SCAN+rVV10 put 16 of 22 like pairs (73%) in the measured order, where the mark was 75% and chance gives 50%. No other reagent or sort of surface was tested. Si(CH₃)₄, which doesn't react, lay above SiCl₄ on 5 of the 5 fluorides that have both values, where the mark was 5 of 6. No single step's measured barrier was found. RPBE has no dispersion term, so can put a state that dispersion binds, as it does a large adsorbed molecule, far too high. The methods' agreement is therefore also counted without it. A search with twice the effort and another seed led DFT to a highest saddle or a product over 0.1 eV lower in 8 of 28 repeated cases (by up to 1.19 eV), and to another sort of outcome in 3. On bare oxides alone, it found a lower one in 4 of 7. "], "members": [{"member": "β-ZrF₄(100)", "note": "F* + Si(CH₃)₃(NMe₂) → NMe₂* + SiF(CH₃)₃. NMe₂ is dimethylamide. Si goes to a terminal F of the same Zr atom. Its own record lists a doubt.", "r²SCAN+rVV10": 1.45, "HSE06-D3(BJ)": 1.39, "rev-vdW-DF2": 1.36, "RPBE": 1.18, "ωB97M-V": 1.5}, {"member": "β-ZrF₄(100) with one added ZrF₄ unit", "note": "F* + Si(CH₃)₃(NMe₂) → NMe₂* + SiF(CH₃)₃. NMe₂ is dimethylamide. Si goes to a terminal F of the same Zr atom. Its starting surface lies 0.1 eV above its lowest form. Its own record lists a doubt. It counts from the gas bound at another site.", "r²SCAN+rVV10": 1.43, "HSE06-D3(BJ)": 1.37, "rev-vdW-DF2": 1.24, "RPBE": 1.12, "ωB97M-V": 1.51}], "agreement": {"margin": 0.03, "all methods but RPBE": {"on_each_member's_sign": {"agree": 2, "disagree": 0}, "on_each_pair's_order": {"agree": 0, "disagree": 0, "too_close_to_tell": 1}}, "all methods": {"on_each_member's_sign": {"agree": 2, "disagree": 0}, "on_each_pair's_order": {"agree": 0, "disagree": 0, "too_close_to_tell": 1}}, "HSE06-D3(BJ) against r²SCAN+rVV10": {"on_each_member's_sign": {"agree": 2, "disagree": 0}, "on_each_pair's_order": {"agree": 0, "disagree": 0, "too_close_to_tell": 1}, "mean_difference": -0.06, "mean_absolute_difference_as_percent_of_the_mean_size": 4.2, "mean_absolute_difference_in_changes_between_members_as_percent_of_their_mean_size": null}, "rev-vdW-DF2 against r²SCAN+rVV10": {"on_each_member's_sign": {"agree": 2, "disagree": 0}, "on_each_pair's_order": {"agree": 0, "disagree": 0, "too_close_to_tell": 1}, "mean_difference": -0.14, "mean_absolute_difference_as_percent_of_the_mean_size": 9.7, "mean_absolute_difference_in_changes_between_members_as_percent_of_their_mean_size": null}, "ωB97M-V against r²SCAN+rVV10": {"on_each_member's_sign": {"agree": 2, "disagree": 0}, "on_each_pair's_order": {"agree": 0, "disagree": 0, "too_close_to_tell": 1}, "mean_difference": 0.065, "mean_absolute_difference_as_percent_of_the_mean_size": 4.5, "mean_absolute_difference_in_changes_between_members_as_percent_of_their_mean_size": null}, "RPBE against r²SCAN+rVV10": {"on_each_member's_sign": {"agree": 2, "disagree": 0}, "on_each_pair's_order": {"agree": 0, "disagree": 0, "too_close_to_tell": 1}, "mean_difference": -0.29, "mean_absolute_difference_as_percent_of_the_mean_size": 20.1, "mean_absolute_difference_in_changes_between_members_as_percent_of_their_mean_size": null}}}, {"quantity": "the saddle's energy from the gas, in eV", "methods_and_checks": ["A model of a step in thermal atomic layer etching. Materials and reagents are varied systematically, so this pair needn't be a known or workable etch. A star marks what is bound to the surface. Each gas is the one written molecule, though some would condense or form dimers, as those of Al and Ga do strongly. Plane-wave PAW DFT on slabs in the DFT code, with no zero-point terms. A learned potential proposed the structures, r²SCAN+rVV10 converged them, and any other method is a single point on those. This sort missed our check against the temperatures at which chlorosilanes begin to exchange Cl for F on fluoride powders, which tests only an order. Over 14 cases, the path's highest point over the free reagent in r²SCAN+rVV10 put 16 of 22 like pairs (73%) in the measured order, where the mark was 75% and chance gives 50%. No other reagent or sort of surface was tested. Si(CH₃)₄, which doesn't react, lay above SiCl₄ on 5 of the 5 fluorides that have both values, where the mark was 5 of 6. No single step's measured barrier was found. RPBE has no dispersion term, so can put a state that dispersion binds, as it does a large adsorbed molecule, far too high. The methods' agreement is therefore also counted without it. A search with twice the effort and another seed led DFT to a highest saddle or a product over 0.1 eV lower in 8 of 28 repeated cases (by up to 1.19 eV), and to another sort of outcome in 3. On bare oxides alone, it found a lower one in 4 of 7. "], "members": [{"member": "β-ZrF₄(100)", "note": "F* + Si(CH₃)₃(NMe₂) → NMe₂* + SiF(CH₃)₃. NMe₂ is dimethylamide. Si goes to a terminal F of the same Zr atom. Its own record lists a doubt.", "r²SCAN+rVV10": -0.3, "HSE06-D3(BJ)": -0.17, "rev-vdW-DF2": -0.01, "RPBE": 1.49, "ωB97M-V": -0.26}, {"member": "β-ZrF₄(100) with one added ZrF₄ unit", "note": "F* + Si(CH₃)₃(NMe₂) → NMe₂* + SiF(CH₃)₃. NMe₂ is dimethylamide. Si goes to a terminal F of the same Zr atom. Its starting surface lies 0.1 eV above its lowest form. Its own record lists a doubt.", "r²SCAN+rVV10": -0.29, "HSE06-D3(BJ)": -0.17, "rev-vdW-DF2": -0.09, "RPBE": 0.96, "ωB97M-V": -0.22}], "agreement": {"margin": 0.03, "all methods but RPBE": {"on_each_member's_sign": {"agree": 1, "disagree": 0, "too_close_to_tell": 1}, "on_each_pair's_order": {"agree": 0, "disagree": 1}}, "all methods": {"on_each_member's_sign": {"agree": 0, "disagree": 2}, "on_each_pair's_order": {"agree": 0, "disagree": 1}}, "HSE06-D3(BJ) against r²SCAN+rVV10": {"on_each_member's_sign": {"agree": 2, "disagree": 0}, "on_each_pair's_order": {"agree": 0, "disagree": 0, "too_close_to_tell": 1}, "mean_difference": 0.125, "mean_absolute_difference_as_percent_of_the_mean_size": 42.4, "mean_absolute_difference_in_changes_between_members_as_percent_of_their_mean_size": null}, "rev-vdW-DF2 against r²SCAN+rVV10": {"on_each_member's_sign": {"agree": 1, "disagree": 0, "too_close_to_tell": 1}, "on_each_pair's_order": {"agree": 0, "disagree": 0, "too_close_to_tell": 1}, "mean_difference": 0.245, "mean_absolute_difference_as_percent_of_the_mean_size": 83.1, "mean_absolute_difference_in_changes_between_members_as_percent_of_their_mean_size": null}, "ωB97M-V against r²SCAN+rVV10": {"on_each_member's_sign": {"agree": 2, "disagree": 0}, "on_each_pair's_order": {"agree": 0, "disagree": 0, "too_close_to_tell": 1}, "mean_difference": 0.055, "mean_absolute_difference_as_percent_of_the_mean_size": 18.6, "mean_absolute_difference_in_changes_between_members_as_percent_of_their_mean_size": null}, "RPBE against r²SCAN+rVV10": {"on_each_member's_sign": {"agree": 0, "disagree": 2}, "on_each_pair's_order": {"agree": 0, "disagree": 0, "too_close_to_tell": 1}, "mean_difference": 1.52, "mean_absolute_difference_as_percent_of_the_mean_size": 515.3, "mean_absolute_difference_in_changes_between_members_as_percent_of_their_mean_size": null}}}, {"quantity": "the adsorption energy, in eV", "methods_and_checks": ["A model of a step in thermal atomic layer etching. Materials and reagents are varied systematically, so this pair needn't be a known or workable etch. A star marks what is bound to the surface. Each gas is the one written molecule, though some would condense or form dimers, as those of Al and Ga do strongly. Plane-wave PAW DFT on slabs in the DFT code, with no zero-point terms. A learned potential proposed the structures, r²SCAN+rVV10 converged them, and any other method is a single point on those. This sort missed our check against the temperatures at which chlorosilanes begin to exchange Cl for F on fluoride powders, which tests only an order. Over 14 cases, the path's highest point over the free reagent in r²SCAN+rVV10 put 16 of 22 like pairs (73%) in the measured order, where the mark was 75% and chance gives 50%. No other reagent or sort of surface was tested. Si(CH₃)₄, which doesn't react, lay above SiCl₄ on 5 of the 5 fluorides that have both values, where the mark was 5 of 6. No single step's measured barrier was found. RPBE has no dispersion term, so can put a state that dispersion binds, as it does a large adsorbed molecule, far too high. The methods' agreement is therefore also counted without it. A search with twice the effort and another seed led DFT to a highest saddle or a product over 0.1 eV lower in 8 of 28 repeated cases (by up to 1.19 eV), and to another sort of outcome in 3. On bare oxides alone, it found a lower one in 4 of 7. "], "members": [{"member": "β-ZrF₄(100)", "note": "F* + Si(CH₃)₃(NMe₂) → NMe₂* + SiF(CH₃)₃. NMe₂ is dimethylamide. Its own record lists a doubt.", "r²SCAN+rVV10": -1.75, "HSE06-D3(BJ)": -1.56, "rev-vdW-DF2": -1.38, "RPBE": 0.31, "ωB97M-V": -1.76}, {"member": "β-ZrF₄(100) with one added ZrF₄ unit", "note": "F* + Si(CH₃)₃(NMe₂) → NMe₂* + SiF(CH₃)₃. NMe₂ is dimethylamide. Its starting surface lies 0.1 eV above its lowest form. Its own record lists a doubt.", "r²SCAN+rVV10": -1.71, "HSE06-D3(BJ)": -1.54, "rev-vdW-DF2": -1.33, "RPBE": 0.4, "ωB97M-V": -1.73}], "agreement": {"margin": 0.03, "all methods but RPBE": {"on_each_member's_sign": {"agree": 2, "disagree": 0}, "on_each_pair's_order": {"agree": 0, "disagree": 0, "too_close_to_tell": 1}}, "all methods": {"on_each_member's_sign": {"agree": 0, "disagree": 2}, "on_each_pair's_order": {"agree": 0, "disagree": 0, "too_close_to_tell": 1}}, "HSE06-D3(BJ) against r²SCAN+rVV10": {"on_each_member's_sign": {"agree": 2, "disagree": 0}, "on_each_pair's_order": {"agree": 0, "disagree": 0, "too_close_to_tell": 1}, "mean_difference": 0.18, "mean_absolute_difference_as_percent_of_the_mean_size": 10.4, "mean_absolute_difference_in_changes_between_members_as_percent_of_their_mean_size": 50.0}, "rev-vdW-DF2 against r²SCAN+rVV10": {"on_each_member's_sign": {"agree": 2, "disagree": 0}, "on_each_pair's_order": {"agree": 1, "disagree": 0}, "mean_difference": 0.375, "mean_absolute_difference_as_percent_of_the_mean_size": 21.7, "mean_absolute_difference_in_changes_between_members_as_percent_of_their_mean_size": 25.0}, "ωB97M-V against r²SCAN+rVV10": {"on_each_member's_sign": {"agree": 2, "disagree": 0}, "on_each_pair's_order": {"agree": 0, "disagree": 0, "too_close_to_tell": 1}, "mean_difference": -0.015, "mean_absolute_difference_as_percent_of_the_mean_size": 0.9, "mean_absolute_difference_in_changes_between_members_as_percent_of_their_mean_size": 25.0}, "RPBE against r²SCAN+rVV10": {"on_each_member's_sign": {"agree": 0, "disagree": 2}, "on_each_pair's_order": {"agree": 1, "disagree": 0}, "mean_difference": 2.08, "mean_absolute_difference_as_percent_of_the_mean_size": 120.5, "mean_absolute_difference_in_changes_between_members_as_percent_of_their_mean_size": 125.0}}}, {"quantity": "the reaction energy, in eV", "methods_and_checks": ["A model of a step in thermal atomic layer etching. Materials and reagents are varied systematically, so this pair needn't be a known or workable etch. A star marks what is bound to the surface. Each gas is the one written molecule, though some would condense or form dimers, as those of Al and Ga do strongly. Plane-wave PAW DFT on slabs in the DFT code, with no zero-point terms. A learned potential proposed the structures, r²SCAN+rVV10 converged them, and any other method is a single point on those. This sort missed our check against the temperatures at which chlorosilanes begin to exchange Cl for F on fluoride powders, which tests only an order. Over 14 cases, the path's highest point over the free reagent in r²SCAN+rVV10 put 16 of 22 like pairs (73%) in the measured order, where the mark was 75% and chance gives 50%. No other reagent or sort of surface was tested. Si(CH₃)₄, which doesn't react, lay above SiCl₄ on 5 of the 5 fluorides that have both values, where the mark was 5 of 6. No single step's measured barrier was found. RPBE has no dispersion term, so can put a state that dispersion binds, as it does a large adsorbed molecule, far too high. The methods' agreement is therefore also counted without it. A search with twice the effort and another seed led DFT to a highest saddle or a product over 0.1 eV lower in 8 of 28 repeated cases (by up to 1.19 eV), and to another sort of outcome in 3. On bare oxides alone, it found a lower one in 4 of 7. "], "members": [{"member": "β-ZrF₄(100)", "note": "F* + Si(CH₃)₃(NMe₂) → NMe₂* + SiF(CH₃)₃. NMe₂ is dimethylamide. The surface after is in the lowest form that was found with the ligand on that atom, and not the path's own. Its own record lists a doubt.", "r²SCAN+rVV10": -0.49, "rev-vdW-DF2": -0.38, "RPBE": -0.08, "HSE06-D3(BJ)": -0.46, "ωB97M-V": -0.39}, {"member": "β-ZrF₄(100) with one added ZrF₄ unit", "note": "F* + Si(CH₃)₃(NMe₂) → NMe₂* + SiF(CH₃)₃. NMe₂ is dimethylamide. The surfaces before and after are each in the lowest form that was found with the ligand on that atom, and not the path's own. In that form the metal atom has moved by 2.2 Å, and the value includes that. Any moves count from a rebuilt surface, 0.06 eV below the prepared one in r²SCAN+rVV10, in which the Zr atom has 6 F as neighbours. r²SCAN+rVV10 chose those forms, and in rev-vdW-DF2, RPBE and HSE06-D3(BJ) the path's own starting surface is lower. Its own record lists a doubt.", "r²SCAN+rVV10": -0.56, "rev-vdW-DF2": -0.7, "RPBE": -0.99, "HSE06-D3(BJ)": -0.75, "ωB97M-V": -0.41}], "agreement": {"margin": 0.03, "all methods but RPBE": {"on_each_member's_sign": {"agree": 2, "disagree": 0}, "on_each_pair's_order": {"agree": 0, "disagree": 0, "too_close_to_tell": 1}}, "all methods": {"on_each_member's_sign": {"agree": 2, "disagree": 0}, "on_each_pair's_order": {"agree": 0, "disagree": 0, "too_close_to_tell": 1}}, "rev-vdW-DF2 against r²SCAN+rVV10": {"on_each_member's_sign": {"agree": 2, "disagree": 0}, "on_each_pair's_order": {"agree": 1, "disagree": 0}, "mean_difference": -0.015, "mean_absolute_difference_as_percent_of_the_mean_size": 23.8, "mean_absolute_difference_in_changes_between_members_as_percent_of_their_mean_size": 357.1}, "HSE06-D3(BJ) against r²SCAN+rVV10": {"on_each_member's_sign": {"agree": 2, "disagree": 0}, "on_each_pair's_order": {"agree": 1, "disagree": 0}, "mean_difference": -0.08, "mean_absolute_difference_as_percent_of_the_mean_size": 21.0, "mean_absolute_difference_in_changes_between_members_as_percent_of_their_mean_size": 314.3}, "ωB97M-V against r²SCAN+rVV10": {"on_each_member's_sign": {"agree": 2, "disagree": 0}, "on_each_pair's_order": {"agree": 0, "disagree": 0, "too_close_to_tell": 1}, "mean_difference": 0.125, "mean_absolute_difference_as_percent_of_the_mean_size": 23.8, "mean_absolute_difference_in_changes_between_members_as_percent_of_their_mean_size": 71.4}, "RPBE against r²SCAN+rVV10": {"on_each_member's_sign": {"agree": 2, "disagree": 0}, "on_each_pair's_order": {"agree": 1, "disagree": 0}, "mean_difference": -0.01, "mean_absolute_difference_as_percent_of_the_mean_size": 80.0, "mean_absolute_difference_in_changes_between_members_as_percent_of_their_mean_size": 1200.0}}}]}